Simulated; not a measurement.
{"formula": "BaPtSbO6", "space_group": "P312", "property": "magnetic moments under pressure", "method": {"name": "r²SCAN, from cells of slightly less and more volume with the shape and atoms relaxed, at 0 K", "program": "dft", "known_error": "In our tests of r²SCAN on three strongly magnetic metals, the net moment's fall with pressure was within 12% of the measured one in two of them, but three times too small in YFe₂, and in 29 crystals whose d ln m/d ln V was 1 or more, another meta-GGA found no magnetic order in half, and typically differed by a factor of two in the rest."}, "notes": ["The values leave out spin–orbit coupling.", "The remaining notes are on the crystal's structure and ground state.", "Without a U, r²SCAN can turn an insulating oxide or halide with moments into a metal.", "The magnetic orders were compared without spin–orbit coupling, which is strong on Pt, and can change which is lowest.", "r²SCAN can give a metal moments that are too large, or that the real one lacks, and can choose the wrong order."], "caution": "The crystal's structure or ground state is in some doubt; see the notes after the results.", "structure": {"cell": {"a": 5.289, "c": 5.819}, "sites": [["Ba", "1a", 0, 0, 0], ["Pt", "1d", "1/3", "2/3", 0.5], ["Sb", "1f", "2/3", "1/3", 0.5], ["O", "6l", 0.0025, 0.3797, 0.3097]], "relaxed_in": "r²SCAN", "starting_structure": "a calculated one from the Alexandria database"}, "values": {"log_moment_slope_with_log_volume": 0.04, "hydrostatic_bulk_modulus_GPa": 89.9}, "ground_state": {"method": "r²SCAN", "program": "dft", "energy_above_hull_meV_per_atom": 52, "magnetic_order": "ferromagnetic", "kind_of_order_is_decided_in_this_method": false}, "notes_on_the_results": {"notes": ["With 2% less and more volume (steps of 0.02 in ln V), and the shape and atoms relaxed, in the same magnetic order, the pressure changes by +1.88 and −1.72 GPa, which is a bulk modulus of 89.9 GPa. Each 1% of volume changes a by 0.19% and c by 0.63%.", "The integral of the spin density's size, which is 0.12 μB per atom, changes by −0.08% when squeezed and by +0.08% when stretched, so d ln m/d ln V is 0.04. The net moment doesn't change.", "The remaining notes are on the crystal's structure and ground state.", "The magnetic order is undecided, since the lowest states are too close to rank with confidence.", "A distortion to a lower symmetry strains the crystal by up to 1.5% and shifts atoms by up to 0.04 Å, which is averaged out in the structure that is given."]}, "run_times": {"this_property": ["r²SCAN relaxation in a fixed cell, 7 runs (9 atoms, 700 k-points, spin-polarised): from 36 s (1 step) to 1.9 min (8 steps) on 16 vCPUs (AMD EPYC), summing to 8.5 min."]}}